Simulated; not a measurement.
{"formula": "InAs", "crystal": "InAs", "space_group": "F-43m", "property": "how much a point defect lowers the lattice thermal conductivity", "of": {"defect": "B on In's site", "site": "4a (0, 0, 0)", "charge": 0, "unpaired_electrons": 0, "guest's_distance_from_that_site_in_r²SCAN_Å": 0.01, "masses_amu": {"B": 10.8, "In": 114.8}, "1e20_per_cm3_as_percent_of_the_atoms": 0.29}, "series": ["Defects on In's site in InAs, at a charge of 0, as scatterers of heat", "B on In's site in InAs, at each charge, as a scatterer of heat", "B on In's site in different crystals, at a charge of 0, as a scatterer of heat"], "method": {"programs": "VASP 6.6.1 for the forces, phono3py 4.13 for three-phonon scattering and the Boltzmann equation, FourPhonon 1.3 for four-phonon scattering, and our own scripts for the sum over the three lowest branches, isotope scattering (by Tamura's formula), relaxations, force constants and T-matrix", "steps": ["The defect's spin and starting structure were taken from a separate search of ours in VASP, among several structures. By that search's energies in r²SCAN+rVV10, set against HSE06's band edges, this is its stable charge for Fermi levels from 0 to 0.43 eV above the valence-band top, in a gap of 0.43 eV.", "It was relaxed in r²SCAN in supercells of 64 and 216 sites, and from r²SCAN's structure in HSE06 and in PBEsol in 64, each at that method's own lattice constants. Since one k-point can distort a defect in the small supercell, r²SCAN relaxed it there with 4 symmetric ones, and the force that one alone then leaves was taken out of the other two methods' relaxations. Its distances and stretching constants are given for the large supercell in r²SCAN, and for the small one in the other two.", "In each of those, force constants were calculated for the guest and its first neighbours, and for any far-moved or spin-bearing atoms and their neighbours, by moves of ±0.02 Å, with symmetry used for equivalent atoms. HSE06 and PBEsol take the change from the small supercell to the large one from r²SCAN. Further out, to about 12 Å, the change in the force constants comes from the defect's strain and the pure crystal's third-order constants.", "Each phonon's rate of scattering is the T-matrix's, which holds to all orders for one defect in an endless crystal (after Mingo and others, 2010). It's averaged over the defect's orientations, multiplied by the concentration, and added to the phonon's other rates. A rate that is given for a frequency is a weighted mean over the phonons within about 12% of it, each scaled to it as the fourth power (or within about 20% and as the square, for the pure crystal's). So near a sharp resonance it can be far from the rate at that very frequency. Mass and bonds interfere, so their separate parts don't add up to the whole. A resonance here is a frequency at which one scattering channel's phase shift rises through an odd multiple of π/2, where that channel scatters as strongly as it can. It may be sharp or very broad, and is counted only if the shift goes on by at least 0.1π before it falls back. The shifts are found with the crystal's spectrum smoothed over about 0.2% of its highest frequency, so a resonance that needs a sharper feature of that spectrum, such as a flat band's edge, isn't counted. In 200 tests on coarser grids of frequencies and wavevectors, 96% gave the same result within 3%. In the others the lowest resonance moved by up to 60%, or was found on only one grid.", "The pure crystal was relaxed in each method, at 0 K and with no thermal expansion. HSE06's was relaxed in r²SCAN with the hybrid's change in the forces and stress added, as found in a supercell of 64 atoms.", "Its harmonic force constants come from moving each atom by ±0.02 Å, in r²SCAN in a supercell of 216 atoms. HSE06's and PBEsol's are those, plus the method's own difference from r²SCAN in 64 atoms. Each supercell has one k-point, away from Γ, and a cutoff of 420 eV. The host's In has its d shell in the PAW core. The dipoles' long-range part has VASP's Born charges in PBEsol, and the electronic permittivity in HSE06 from our DFT code. It's multiplied by 1.01 in HSE06 and 0.86 in PBEsol, as fitted to their distant force constants.", "Its third- and fourth-order constants were fitted to the forces in small, randomly shaken supercells, in r²SCAN and in PBEsol. HSE06 has no fit of its own. It takes r²SCAN's, with the third order multiplied by 1.03, the ratio of the two methods' cubic forces in one shaken supercell.", "The conductivity is the lattice's alone, with three-phonon, four-phonon and natural isotope scattering, and is a mean over directions unless one is named. Relaxation times were summed over a mesh of 29,791 wavevectors, except in the three lowest branches, which our own script summed over 6,000 distinct ones that crowd towards Γ. There the three- and four-phonon rates are interpolated, with the three-phonon ones near Γ calculated on meshes two and four times as fine. For longer waves than were calculated, both are taken to fall as the square of the frequency. What the full solution of the Boltzmann equation adds to the relaxation times' result was taken from a mesh of 9,261 wavevectors, and the tunnelling between branches was added."], "known_error": "This method missed our pass mark against measurements at 300 K. For 11 impurities that give few free carriers, r²SCAN's added thermal resistivity is typically off by a factor of 1.6, either way, where the mark was 1.5. The worst three are off by 2.5 to 3, and the conductivity itself typically by 22%. Of 21 pairs of their samples that differ clearly, 15 are in the right order. A twelfth impurity gave no result. The change in the force constants is cut off beyond the nearest atoms, in every method alike. Against r²SCAN's own forces for a frozen sound wave, on ten dopants, that put the bonds' part of the scattering off by about 10% in the middle of the acoustic band, and by a typical factor of 1.5 (2.7 at worst) at the lowest frequencies tested, either way. Against published calculations of 12 defects, r²SCAN's added resistivity is within 40% for nine. For three shallow dopants it's about two to four times smaller than theirs, which we haven't explained."}, "results": {"r²SCAN": {"mean_conductivity_at_300_K_W_per_m_K": {"pure": 25.3, "1e17 per cm³": 25.3, "1e18 per cm³": 25.1, "1e19 per cm³": 23.4, "1e20 per cm³": 16.2, "1e21 per cm³": 7.6}, "defects_per_cm3_that_lower_it_by": {"a tenth": 1.4e+19, "half": 2.3e+20}, "with_1e20_defects_per_cm3": {"fall_at_300_K_percent": 36, "added_thermal_resistivity_at_300_K_m_K_per_kW": 22, "conductivity_at_300_K_with_part_of_the_scattering_W_per_m_K": {"the change of mass alone": 19.9, "the change of the bonds alone": 18.0}, "other_conductivities_W_per_m_K": {"at 200 K": {"pure": 42.9, "with_defects": 23.1}, "at 400 K": {"pure": 17.5, "with_defects": 12.4}, "at 600 K": {"pure": 10.3, "with_defects": 8.27}, "with boundaries that limit free paths to 20 nm, at 300 K": {"pure": 3.37, "with_defects": 2.61}, "with boundaries that limit free paths to 100 nm, at 300 K": {"pure": 7.73, "with_defects": 5.14}, "with boundaries that limit free paths to 1000 nm, at 300 K": {"pure": 16.4, "with_defects": 9.87}}, "below_which_half_of_the_heat_is_carried_by_relaxation_times_at_300_K": {"frequency_THz": {"pure": 1.1}, "free_path_nm": {"pure": 420}}, "mean_scattering_rates_of_phonons_at_300_K_per_ns": {"0.5 THz": {"by_the_defects": 0.13, "by_their_mass_alone": 0.049, "by_their_bonds_alone": 0.072, "in_the_pure_crystal": 2.8}, "1 THz": {"by_the_defects": 3.7, "by_their_mass_alone": 0.97, "by_their_bonds_alone": 2.6, "in_the_pure_crystal": 5.0}, "1.5 THz": {"by_the_defects": 35, "by_their_mass_alone": 8.7, "by_their_bonds_alone": 33, "in_the_pure_crystal": 29}, "2 THz": {"by_the_defects": 70, "by_their_mass_alone": 47, "by_their_bonds_alone": 73, "in_the_pure_crystal": 100}}}, "lowest_resonance": {"frequency_THz": 2.7}, "the_guest's_neighbours": [{"to": "4 As", "distance_Å": 2.19, "stretching_constant_eV_per_Å2": 3.5}], "In's_neighbours_in_the_pure_crystal": [{"to": "4 As", "distance_Å": 2.65, "stretching_constant_eV_per_Å2": 5.2}], "principal_stiffnesses_against_moving_that_atom_alone_eV_per_Å2": {"B": [7.9, 7.9, 7.9], "In in the pure crystal": [8.2, 8.2, 8.2]}}, "HSE06": {"mean_conductivity_at_300_K_W_per_m_K": {"pure": 28.4, "1e17 per cm³": 28.4, "1e18 per cm³": 28.2, "1e19 per cm³": 26.3, "1e20 per cm³": 18.2, "1e21 per cm³": 8.36}, "defects_per_cm3_that_lower_it_by": {"a tenth": 1.4e+19, "half": 2.3e+20}, "with_1e20_defects_per_cm3": {"fall_at_300_K_percent": 36, "added_thermal_resistivity_at_300_K_m_K_per_kW": 20, "conductivity_at_300_K_with_part_of_the_scattering_W_per_m_K": {"the change of mass alone": 22.3, "the change of the bonds alone": 20.5}, "other_conductivities_W_per_m_K": {"at 200 K": {"pure": 47.7, "with_defects": 25.9}, "at 400 K": {"pure": 19.9, "with_defects": 14.1}, "at 600 K": {"pure": 11.9, "with_defects": 9.42}, "with boundaries that limit free paths to 20 nm, at 300 K": {"pure": 3.5, "with_defects": 2.73}, "with boundaries that limit free paths to 100 nm, at 300 K": {"pure": 8.21, "with_defects": 5.5}, "with boundaries that limit free paths to 1000 nm, at 300 K": {"pure": 18.0, "with_defects": 10.9}}, "below_which_half_of_the_heat_is_carried_by_relaxation_times_at_300_K": {"frequency_THz": {"pure": 1.1}, "free_path_nm": {"pure": 470}}, "mean_scattering_rates_of_phonons_at_300_K_per_ns": {"0.5 THz": {"by_the_defects": 0.11, "by_their_mass_alone": 0.043, "by_their_bonds_alone": 0.061, "in_the_pure_crystal": 2.5}, "1 THz": {"by_the_defects": 2.7, "by_their_mass_alone": 0.82, "by_their_bonds_alone": 1.8, "in_the_pure_crystal": 4.1}, "1.5 THz": {"by_the_defects": 27, "by_their_mass_alone": 7.0, "by_their_bonds_alone": 23, "in_the_pure_crystal": 23}, "2 THz": {"by_the_defects": 65, "by_their_mass_alone": 44, "by_their_bonds_alone": 68, "in_the_pure_crystal": 88}}}, "lowest_resonance": {"frequency_THz": 2.8}, "the_guest's_neighbours": [{"to": "4 As", "distance_Å": 2.2, "stretching_constant_eV_per_Å2": 3.5}], "In's_neighbours_in_the_pure_crystal": [{"to": "4 As", "distance_Å": 2.65, "stretching_constant_eV_per_Å2": 5.3}], "principal_stiffnesses_against_moving_that_atom_alone_eV_per_Å2": {"B": [8.6, 8.6, 8.6], "In in the pure crystal": [8.4, 8.4, 8.4]}}, "PBEsol": {"mean_conductivity_at_300_K_W_per_m_K": {"pure": 21.6, "1e17 per cm³": 21.5, "1e18 per cm³": 21.4, "1e19 per cm³": 20.0, "1e20 per cm³": 14.0, "1e21 per cm³": 6.75}, "defects_per_cm3_that_lower_it_by": {"a tenth": 1.4e+19, "half": 2.5e+20}, "with_1e20_defects_per_cm3": {"fall_at_300_K_percent": 35, "added_thermal_resistivity_at_300_K_m_K_per_kW": 25, "conductivity_at_300_K_with_part_of_the_scattering_W_per_m_K": {"the change of mass alone": 17.1, "the change of the bonds alone": 15.3}, "other_conductivities_W_per_m_K": {"at 200 K": {"pure": 37.1, "with_defects": 20.3}, "at 400 K": {"pure": 14.6, "with_defects": 10.5}, "at 600 K": {"pure": 8.51, "with_defects": 6.91}, "with boundaries that limit free paths to 20 nm, at 300 K": {"pure": 3.21, "with_defects": 2.46}, "with boundaries that limit free paths to 100 nm, at 300 K": {"pure": 7.06, "with_defects": 4.67}, "with boundaries that limit free paths to 1000 nm, at 300 K": {"pure": 14.2, "with_defects": 8.65}}, "below_which_half_of_the_heat_is_carried_by_relaxation_times_at_300_K": {"frequency_THz": {"pure": 1.0}, "free_path_nm": {"pure": 360}}, "mean_scattering_rates_of_phonons_at_300_K_per_ns": {"0.5 THz": {"by_the_defects": 0.16, "by_their_mass_alone": 0.058, "by_their_bonds_alone": 0.094, "in_the_pure_crystal": 3.2}, "1 THz": {"by_the_defects": 5.5, "by_their_mass_alone": 1.3, "by_their_bonds_alone": 4.1, "in_the_pure_crystal": 7.5}, "1.5 THz": {"by_the_defects": 54, "by_their_mass_alone": 15, "by_their_bonds_alone": 53, "in_the_pure_crystal": 40}, "2 THz": {"by_the_defects": 62, "by_their_mass_alone": 40, "by_their_bonds_alone": 61, "in_the_pure_crystal": 110}}}, "lowest_resonance": {"frequency_THz": 2.5}, "the_guest's_neighbours": [{"to": "4 As", "distance_Å": 2.18, "stretching_constant_eV_per_Å2": 3.7}], "In's_neighbours_in_the_pure_crystal": [{"to": "4 As", "distance_Å": 2.65, "stretching_constant_eV_per_Å2": 5.2}], "principal_stiffnesses_against_moving_that_atom_alone_eV_per_Å2": {"B": [8.3, 8.3, 8.3], "In in the pure crystal": [7.9, 7.9, 7.9]}}}, "agreement": "At 300 K, 1e20 of these defects per cm³ lower the mean conductivity by 36% in r²SCAN, 36% in HSE06 and 35% in PBEsol. So the methods roughly agree on the added resistivity, whose largest value is 1.26 times the smallest. Beside that of the In that it replaces, the guest's mean stiffness is 3% lower in r²SCAN, 3% higher in HSE06 and 6% higher in PBEsol, so they disagree on that change's sign. In r²SCAN and PBEsol the change of the bonds alone scatters more than that of mass; in HSE06 the changes of mass and of the bonds scatter about equally. The lowest resonance is at 2.7 THz in r²SCAN, 2.8 THz in HSE06 and 2.5 THz in PBEsol.", "structure": {"host": {"cell_in_Å": {"r²SCAN": {"a": 6.131}, "HSE06": {"a": 6.109}, "PBEsol": {"a": 6.123}}, "sites_in_r²SCAN": [["In", "4a", 0.0, 0.0, 0.0], ["As", "4c", 0.25, 0.25, 0.25]], "starting_structure": "a measured one from the Crystallography Open Database"}, "the_guest's_place_in_r²SCAN_as_fractions_of_the_cell": [0.001, 0.001, 0.999], "nearby_atoms_in_r²SCAN_in_Å_from_the_guest_with_x_along_a_and_y_in_the_plane_of_a_and_b": [["B", 0.0, 0.0, 0.0], ["As", 1.26, 1.26, 1.27], ["As", -1.27, -1.27, 1.27], ["As", -1.27, 1.26, -1.26], ["As", 1.26, -1.27, -1.26], ["In", 2.96, 2.96, -0.01], ["In", -2.96, -0.02, -2.95], ["In", 0.01, 2.96, -2.96], ["In", 2.95, -0.02, 2.96], ["In", 2.95, -2.96, 0.02], ["In", -0.02, -2.96, -2.95], ["In", 2.96, 0.01, -2.96], ["In", -2.96, 2.95, 0.02], ["In", -0.02, 2.95, 2.96], ["In", -2.96, -2.96, -0.01], ["In", 0.01, -2.96, 2.96], ["In", -2.96, 0.01, 2.96]]}, "notes": {"on all the methods": ["These values are for this defect alone, spread at random, with no clusters or precipitates. The higher concentrations may be far more than the crystal can dissolve.", "Spin–orbit coupling is left out.", "In r²SCAN, the added resistivity at 1e20 per cm³ changes by 1.8% without the finest mesh of wavevectors, by relaxation times.", "The pure crystal's band gap closes, or nearly so, at Γ in r²SCAN and PBEsol. The supercells' k-points avoid Γ, and have a gap.", "The pure crystal's own force constants and scattering rates were calculated once beforehand, in 125 core-hours, which the runs below leave out."]}, "run_times": ["r²SCAN relaxation in VASP, 8 runs (64 to 216 atoms): 799 to 1,863 s each on 32 vCPUs (AMD EPYC, Intel Xeon).", "r²SCAN relaxation in VASP (64 atoms): 105 s on 16 vCPUs (AMD EPYC).", "r²SCAN force constants in VASP (64 atoms): 1,535 s on 16 vCPUs (Intel Xeon).", "the change in the force constants, and the supercell's stability, 4 runs: 2 to 3 s each on 4 vCPUs (AMD EPYC, Intel Xeon).", "r²SCAN force constants in VASP, 3 runs (216 atoms): 1,210 to 2,289 s each on 32 vCPUs (AMD EPYC, Intel Xeon).", "the T-matrix, and the Boltzmann equation in phono3py, 3 runs: 282 to 402 s each on 16 vCPUs (AMD EPYC).", "the scattering's phase shifts, for any resonances, 3 runs: 70 to 99 s each on 16 vCPUs (AMD EPYC).", "HSE06 relaxation in VASP (64 atoms): 477 s on 16 vCPUs (Intel Xeon).", "HSE06 force constants in VASP (64 atoms): 2,576 s on 16 vCPUs (Intel Xeon).", "PBEsol relaxation in VASP (64 atoms): 146 s on 16 vCPUs (AMD EPYC).", "PBEsol force constants in VASP (64 atoms): 290 s on 16 vCPUs (Intel Xeon)."]}